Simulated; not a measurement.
{"series": "Capture at the levels of B_Al–v_Al in wurtzite AlN", "what_changes": "the charge", "about": "These values are gathered from the members' own records, and the series may have further members that aren't given here. A pair of members is compared in the methods that have both. The methods disagree on it if two put it in opposite orders, each by more than any stated margin, and it's otherwise too close to tell if one is within that margin. Signs are counted likewise. A percentage is null where the mean size is within the margin. Agreement between methods doesn't show that they're right.", "quantities": [{"quantity": "the level above the valence band, in eV", "methods_and_checks": ["DFT, in supercells of 120 to 224 sites, with the screened hybrid HSE06, r²SCAN with 1/ε∞ of exact exchange (DD-r²SCAN), the middle-range hybrid HISS and plain r²SCAN. Each has its own band edges and its own curves, along the line between the two charges' minima. A small v is a vacancy. HSE06's levels passed their lab check, missing 55 measured ones, mostly in Si, Ge and GaN, by 0.13 eV on average (10% of the gap), while HISS's and r²SCAN's failed it. HSE06's differences within a host missed by 0.14 eV, nearly their own mean size, its only three in oxides were about 0.4 eV too shallow, and no gate oxide or silicon nitride was checked."], "members": [{"member": "(+3/+2)", "note": "+2 is never the stable charge. Its own record has further notes. It's outside the gap in r²SCAN. The search for starts, in HSE06 or r²SCAN, met a state well under its own lowest B_Al–v_Al(+3), at this charge or another, in which the host had rearranged further or another defect had formed. That state wasn't taken as a start. The search for starts, in HSE06 or r²SCAN, met a state well under its own lowest B_Al–v_Al(+2), at this charge or another, in which the host had rearranged further or another defect had formed. That state wasn't taken as a start.", "HSE06": 0.32, "DD-r²SCAN": 0.94, "HISS": 0.93, "r²SCAN": -0.32}, {"member": "(+1/0)", "note": "Its own record has further notes.", "HSE06": 1.09, "DD-r²SCAN": 1.71, "HISS": 1.72, "r²SCAN": 0.42}, {"member": "(0/-1)", "note": "Its own record has further notes.", "HSE06": 1.95, "DD-r²SCAN": 2.48, "HISS": 2.41}, {"member": "(-1/-2)", "note": "Its own record has further notes.", "HSE06": 2.41, "DD-r²SCAN": 3.05, "HISS": 2.99, "r²SCAN": 2.03}, {"member": "(-2/-3)", "HSE06": 3.04, "DD-r²SCAN": 3.59, "HISS": 3.58, "r²SCAN": 2.53}]}, {"quantity": "the mean of the two charges' relaxation energies, in eV", "methods_and_checks": ["DFT, in supercells of 120 to 224 sites, with the screened hybrid HSE06, r²SCAN with 1/ε∞ of exact exchange (DD-r²SCAN), the middle-range hybrid HISS and plain r²SCAN. Each has its own band edges and its own curves, along the line between the two charges' minima. A small v is a vacancy. These missed their lab check: 20 in HSE06, mostly in GaN, were too large by 0.17 eV on average (53% of their mean), as an offset and not a factor, though changes within a host were good to 28%."], "members": [{"member": "(+3/+2)", "note": "+2 is never the stable charge. Its own record has further notes."}, {"member": "(+1/0)", "note": "Its own record has further notes. In DD-r²SCAN and HISS B_Al–v_Al(0) changes its electronic state on the way to the conduction band, probably as its remaining hole hops to the carrier's atom.", "HSE06": 0.48, "DD-r²SCAN": 0.62, "HISS": 0.72, "r²SCAN": 0.42}, {"member": "(0/-1)", "note": "Its own record has further notes.", "HSE06": 0.63, "DD-r²SCAN": 0.75, "HISS": 0.84, "r²SCAN": 0.51}, {"member": "(-1/-2)", "note": "Its own record has further notes.", "HSE06": 0.71, "DD-r²SCAN": 0.82, "HISS": 0.89, "r²SCAN": 0.52}, {"member": "(-2/-3)", "HSE06": 0.84, "DD-r²SCAN": 0.93, "HISS": 0.97, "r²SCAN": 0.69}], "agreement": {"margin": 0.03, "all methods": {"on_each_member's_sign": {"agree": 4, "disagree": 0}, "on_each_pair's_order": {"agree": 5, "disagree": 0}}, "DD-r²SCAN against HSE06": {"on_each_member's_sign": {"agree": 4, "disagree": 0}, "on_each_pair's_order": {"agree": 6, "disagree": 0}, "mean_difference": 0.115, "mean_absolute_difference_as_percent_of_the_mean_size": 17.3, "mean_absolute_difference_in_changes_between_members_as_percent_of_their_mean_size": 13.8}, "HISS against HSE06": {"on_each_member's_sign": {"agree": 4, "disagree": 0}, "on_each_pair's_order": {"agree": 6, "disagree": 0}, "mean_difference": 0.19, "mean_absolute_difference_as_percent_of_the_mean_size": 28.6, "mean_absolute_difference_in_changes_between_members_as_percent_of_their_mean_size": 31.0}, "r²SCAN against HSE06": {"on_each_member's_sign": {"agree": 4, "disagree": 0}, "on_each_pair's_order": {"agree": 5, "disagree": 0}, "mean_difference": -0.13, "mean_absolute_difference_as_percent_of_the_mean_size": 19.5, "mean_absolute_difference_in_changes_between_members_as_percent_of_their_mean_size": 36.2}}}, {"quantity": "the classical barrier to capturing an electron, in eV, where the level is in the gap and the curves give one under 2.5", "methods_and_checks": ["DFT, in supercells of 120 to 224 sites, with the screened hybrid HSE06, r²SCAN with 1/ε∞ of exact exchange (DD-r²SCAN), the middle-range hybrid HISS and plain r²SCAN. Each has its own band edges and its own curves, along the line between the two charges' minima. A small v is a vacancy. These missed their lab check: half of 16 in HSE06 were 0.12 to 2.3 eV where the measured activation energy is under 0.09, so a high one doesn't show that the real capture is slow."], "members": [{"member": "(+3/+2)", "note": "+2 is never the stable charge. Its own record has further notes."}, {"member": "(+1/0)", "note": "Its own record has further notes. HSE06's is over 2.5."}, {"member": "(0/-1)", "note": "Its own record has further notes. HSE06's is over 2.5."}, {"member": "(-1/-2)", "note": "Its own record has further notes. HSE06's, DD-r²SCAN's and HISS's rest on an extended curve."}, {"member": "(-2/-3)"}]}, {"quantity": "the classical barrier to capturing a hole, in eV, where the level is in the gap and the curves give one under 2.5", "methods_and_checks": ["DFT, in supercells of 120 to 224 sites, with the screened hybrid HSE06, r²SCAN with 1/ε∞ of exact exchange (DD-r²SCAN), the middle-range hybrid HISS and plain r²SCAN. Each has its own band edges and its own curves, along the line between the two charges' minima. A small v is a vacancy. These missed their lab check: half of 16 in HSE06 were 0.12 to 2.3 eV where the measured activation energy is under 0.09, so a high one doesn't show that the real capture is slow."], "members": [{"member": "(+3/+2)", "note": "+2 is never the stable charge. Its own record has further notes."}, {"member": "(+1/0)", "note": "Its own record has further notes. DD-r²SCAN's rests on an extended curve.", "r²SCAN": 0.0}, {"member": "(0/-1)", "note": "Its own record has further notes. HISS's rests on an extended curve."}, {"member": "(-1/-2)", "note": "Its own record has further notes. HSE06's, DD-r²SCAN's, HISS's and r²SCAN's rest on an extended curve."}, {"member": "(-2/-3)", "note": "HSE06's is not found, as too few points count. DD-r²SCAN's and HISS's rest on an extended curve."}]}]}